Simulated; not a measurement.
{"formula": "Ti2VIr", "space_group": "P4/mmm", "property": "relaxed structure and formation energy", "method": {"name": "r²SCAN", "program": "dft", "known_error": "On magnetic metals in our tests, it missed measured formation enthalpies by 0.08 eV per atom and volumes by 2% on average. Its competing phases and elements may have used any of our builds. Put on one zero, their energies agreed within 0.13 meV per atom in nine of ten, but about one magnetic run in fifty ended in another state."}, "notes": ["A learned potential took the relaxation's first steps, and DFT finished it. No distortion of lower symmetry was looked for, except any that an order of spins or orbitals brings, so the crystal may be unstable against one.", "The values with spin–orbit coupling rest on a further run, with no atom moved and the spins started along c. All the others leave it out.", "The hull is built from a list of measured and predicted phases of these elements, in the same method. Most of those were relaxed by a learned potential and then loosely by DFT, which in a few left the potential's cell as it was.", "In our tests the cohesive energies of 22 transition metals missed by 0.4 eV per atom on average, and a compound carries its elements' errors in proportion.", "The states at the Fermi level are averaged over about 0.1 eV.", "The formation energy is relative to ω-Ti (lower in r²SCAN than its usual form), bcc V and fcc Ir.", "r²SCAN can give a metal moments that are too large, or that the real one lacks, and can choose the wrong order."], "structure": {"cell": {"a": 3.077, "c": 6.347}, "sites": [["Ti", "2g", 0, 0, 0.2518], ["V", "1c", 0.5, 0.5, 0], ["Ir", "1d", 0.5, 0.5, 0.5]], "relaxed_in": "r²SCAN", "before_relaxation": {"source": "a calculated one from the Alexandria database", "space_group": "P4/mmm", "cell": {"a": 3.067, "c": 6.36}, "sites": [["Ti", "2g", 0, 0, 0.2473], ["V", "1c", 0.5, 0.5, 0], ["Ir", "1d", 0.5, 0.5, 0.5]]}}, "values": {"formation_energy_eV_per_atom": -0.587, "energy_above_hull_meV_per_atom": 80, "cohesive_energy_eV_per_atom": 5.88, "band_gap_eV": 0.0, "states_at_fermi_level_per_eV_per_atom": 0.68, "unenhanced_sommerfeld_coefficient_mJ_per_K2_per_mol_of_atoms": 1.59, "density_g_per_cm3": 9.36, "volume_Å3_per_atom": 15.03, "magnetic_order": "antiferromagnetic", "kind_of_order_is_decided_in_this_method": true, "net_moment_μB_per_formula_unit": 0.0, "formation_energy_with_spin_orbit_eV_per_atom": -0.584, "band_gap_with_spin_orbit_eV": 0.0, "states_at_fermi_level_with_spin_orbit_per_eV_per_atom": 0.69, "dimensions_of_bonding": 3, "is_polar": false, "nearest_neighbours_Å": {"Ti–Ir": 2.69, "Ti–V": 2.7}, "neighbours": {"Ti": "4 Ir at 2.69 Å, 4 V at 2.70 Å and 6 Ti (4 at 3.08, 1 at 3.15 and 1 at 3.20 Å)", "V": "8 Ti at 2.70 Å, 4 V at 3.08 Å and 2 Ir at 3.17 Å", "Ir": "8 Ti at 2.69 Å, 4 Ir at 3.08 Å and 2 V at 3.17 Å"}, "lowest_mixture_of_other_formulas": [{"formula": "Ti3Ir", "space_group": "Pm-3n", "share_of_atoms": 0.444, "formation_energy_eV_per_atom": -0.614, "structure_is_from": "the Materials Project"}, {"formula": "Ti3VIr2", "space_group": "P-3m1", "share_of_atoms": 0.333, "formation_energy_eV_per_atom": -0.799, "structure_is_by_analogy": true}, {"formula": "V7Ir", "space_group": "I4/mmm", "share_of_atoms": 0.222, "formation_energy_eV_per_atom": -0.31, "structure_is_from": "Alexandria"}], "energy_above_that_mixture_meV_per_atom": 21}, "notes_on_the_results": {"notes": ["The crystal lies 80 meV per atom above another structure of this formula, one from the Materials Project in space group Fm-3m. That structure has a formation energy of −0.667 eV per atom and 15.0 Å³ per atom, and is listed with 4 atoms in its primitive cell. On its own mesh of k-points, that structure's gap is zero in r²SCAN."]}, "run_times": {"relaxation_and_ground_state": ["The learned potential PET-OMat, first guess at the structure, which DFT may not use (4 atoms): 6 s on 4 vCPUs (AMD EPYC).", "r²SCAN single point, 12 runs: from 6 s (4 atoms, 512 k-points, light settings) to 35 s (8 atoms, 256 k-points, spin-polarised, light settings) on 4 vCPUs (Intel Xeon), summing to 3.6 min.", "r²SCAN single point, 3 runs (16 atoms, spin-polarised, light settings): from 8 s (128 k-points) to 19 s (144 k-points) on 16 vCPUs (Intel Xeon), summing to 39 s.", "r²SCAN relaxation, 3 runs (4 atoms, 576 k-points, spin-polarised, 5 steps): 19 to 32 s each on 4 vCPUs (Intel Xeon), summing to 70 s.", "r²SCAN relaxation, 4 runs (spin-polarised): from 11 s (8 atoms, 288 k-points, 5 steps) to 40 s (8 atoms, 300 k-points, 7 steps) on 16 vCPUs (Intel Xeon), summing to 85 s.", "r²SCAN single point with band energies (8 atoms, 720 k-points, bands at 186 k-points, spin-polarised): 24 s on 16 vCPUs (Intel Xeon).", "r²SCAN single point with density of states (8 atoms, 245 k-points, 1,960-point k-mesh for the density of states, spin-polarised): 25 s on 16 vCPUs (Intel Xeon).", "r²SCAN+SOC single point with density of states (8 atoms, 245 k-points, 1,960-point k-mesh for the density of states): 43 s on 16 vCPUs (Intel Xeon).", "Together these used 77 vCPU-minutes."]}}